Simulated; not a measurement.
{"formula": "Na3NiPd3O8", "space_group": "C2/m", "property": "magnetic ground state among collinear orders", "method": {"name": "r²SCAN+U (U = 2.4 eV on Ni)", "program": "dft", "known_error": "On oxides and halides with a U in our tests, it told rightly whether a magnet has a net moment or is an antiferromagnet in 158 of 184, missed measured ordered moments by 0.3 μB on average, and gave an order to 10 of 11 that really have none. Its competing phases and elements may have used any of our builds. Put on one zero, their energies agreed within 0.13 meV per atom in nine of ten, but about one magnetic run in fifty ended in another state."}, "notes": ["The moments are spins alone, and a site's is that within a sphere whose radius is about 0.4 of its atom's shortest bond.", "A label such as Pd1 counts that element's sites, in the structure's order."], "caution": "Some of these results are doubtful; see the notes after them.", "values": {"magnetic_order": "antiferromagnetic", "kind_of_order_is_decided_in_this_method": true, "net_moment_μB_per_formula_unit": 0.0, "site_moments_μB": {"Ni": [1.67, -1.67], "Pd1": [0.54, -0.54], "O1": [0.06, -0.06], "O2": [0.15, -0.15], "O3": [0.07, -0.07]}, "list_of_orders": [{"order": "the ground state's order (spins opposed in none of the Ni–Pd1 pairs at 3.02 Å, all at 5.39 Å, all at 5.66 Å and none of the Ni–Ni pairs at 6.32 Å)", "energy_meV_per_magnetic_atom": -5.9}, {"order": "spins opposed in none of the Ni–Pd1 pairs at 3.02 Å, all at 5.39 Å, none at 5.66 Å and all of the Ni–Ni pairs at 6.32 Å", "energy_meV_per_magnetic_atom": -5.7}, {"order": "spins opposed in half of the Ni–Pd1 pairs at 3.02 Å, half at 5.39 Å, half at 5.66 Å and all of the Ni–Ni pairs at 6.32 Å", "energy_meV_per_magnetic_atom": -0.8}, {"order": "parallel spins", "energy_meV_per_magnetic_atom": 0}, {"order": "spins opposed in all of the Ni–Pd1 pairs at 3.02 Å, none at 5.39 Å, none at 5.66 Å and none of the Ni–Ni pairs at 6.32 Å", "energy_meV_per_magnetic_atom": 0.4}]}, "structure": {"cell": {"a": 10.783, "b": 6.048, "c": 6.322, "beta": 122.88}, "sites": [["Na", "2a", 0, 0, 0], ["Na", "4e", 0.25, 0.25, 0], ["Ni", "2c", 0, 0, 0.5], ["Pd", "2d", 0, 0.5, 0.5], ["Pd", "4f", 0.25, 0.25, 0.5], ["O", "4i", 0.2315, 0, 0.695], ["O", "4i", 0.247, 0, 0.2852], ["O", "8j", 0.0264, 0.2531, 0.3111]], "relaxed_in": "r²SCAN+U (U = 2.4 eV on Ni)", "starting_structure": "a calculated one from the Alexandria database"}, "ground_state": {"method": "r²SCAN+U", "program": "dft", "energy_above_hull_meV_per_atom": 66}, "notes_on_the_results": {"notes": ["By their coarse meshes of k-points, the list's energies can be several meV off.", "Spins are parallel out to 3.02 Å, and opposed in all of the Ni–Pd1 pairs at 5.39 Å and in all at 5.66 Å. The spins form alternating (100) layers, 4.5 Å apart.", "This is the lowest state found from 11 collinear starts. The list's distances and energies, per magnetic atom, are from rougher runs with fewer k-points, on the structure relaxed from parallel spins. With the full k-points, and relaxed only where that promised a gain, this state lies 5.9 meV per magnetic atom below parallel spins. Relaxing this order promised next to no gain, so its structure is the one to which the parallel start relaxed. The list leaves out further states, from −0.8 up. The atoms that count as magnetic here are all of the Ni and 1/3 of the Pd.", "The crystal has moments on Pd, which has no U, and in our tests on such compounds the gap in r²SCAN+U was typically a third of HSE06's."]}}